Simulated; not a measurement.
{"formula": "Ag3NbSe2S2", "space_group": "Cmm2", "property": "surface energy and band edges", "of": {"face": "(1 1 0)", "termination": "half a plane of Ag, with Se at 1.54 Å beneath it as cut"}, "method": {"name": "r²SCAN+rVV10 on a slab, with HSE06 for the band edges that are marked so", "program": "dft", "known_error": "In our tests on ten faces, ionisation energies were on average 0.4 eV off in HSE06 and 0.8 in r²SCAN, and up to 1.1 and 1.7 too low (MgO), and seven faces' affinities 0.3 and 0.4 eV off on average, and up to 0.9 and 1.2; the surface energy is untested."}, "notes": ["The band edges are the crystal's own, and leave out the face's states in the gap.", "The cut leaves half of one plane on each side, and a face that ends in a whole plane can have very different values.", "The slab is bare and stoichiometric. A learned potential (PET-OMat) chose its cut and starting positions, from which r²SCAN+rVV10 relaxed it, with its middle held. A reconstruction may have been missed.", "The remaining notes are on the crystal's structure and ground state.", "r²SCAN+rVV10 puts Cu's and Ag's filled d levels too high, so such a compound's gap is typically 0.6 to 1.1 eV too narrow, and can close."], "values": {"surface_energy_J_per_m2": 0.43, "ionisation_energy_eV": 4.6, "electron_affinity_eV": 2.96, "ionisation_energy_hse06_eV": 4.89, "electron_affinity_hse06_eV": 2.61, "gap_at_face_eV": 1.34, "empty_surface_states_below_conduction_bottom_eV": 0.3, "tensile_surface_stress_averaged_over_directions_N_per_m": 0.1, "outer_atoms_move_out_from_slab_middle_A": {"Ag": -0.2}}, "structure": {"cell": {"a": 8.347, "b": 8.773, "c": 6.051}, "sites": [["Ag", "2a", 0, 0, 0], ["Ag", "4c", 0.25, 0.25, 0.4981], ["Nb", "2a", 0, 0, 0.4995], ["Se", "4d", 0.2452, 0, 0.7348], ["S", "4e", 0, 0.2163, 0.2748]], "relaxed_in": "r²SCAN+rVV10", "starting_structure": "a calculated one from the Open Quantum Materials Database", "slab": {"atoms": 64, "thickness_A": 24.2, "surface_cell": {"a": 8.56, "b": 8.56, "gamma": 90.0}}}, "ground_state": {"method": "r²SCAN+rVV10", "program": "dft", "energy_above_hull_meV_per_atom": 60, "magnetic_order": "none"}, "notes_on_the_results": {"notes": ["The cut breaks 2.7 Ag–S (2.50 Å) and 2.7 Ag–Se (2.62 Å) bonds per nm², besides 2.7 Ag–Nb (3.03 Å) contacts, for the two new faces together."]}, "run_times": {"this_property": ["The learned potential PET-OMat, first guess at the structure, which DFT may not use (8 atoms): 9 s on 4 vCPUs (AMD EPYC).", "The learned potential PET-OMat, screening and relaxations of candidate slabs, 4 runs (at most 128 atoms): from 53 s (1 face) to 3.7 min (12 faces) on 16 vCPUs, summing to 6.8 min.", "r²SCAN+rVV10 relaxation in a fixed cell, 6 runs (cell with vacuum): from 21 s (24 atoms, 6 k-points, 7 steps) to 40 s (64 atoms, 4 k-points, 4 steps) on 16 vCPUs (AMD EPYC), summing to 2.9 min.", "r²SCAN+rVV10 single point, 12 runs: from 12 s (8 atoms, 891 k-points) to 78 s (32 atoms, 81 k-points, cell with vacuum) on 16 vCPUs (AMD EPYC), summing to 7.1 min.", "r²SCAN+rVV10 single point, 7 runs: from 9 s (8 atoms, 4×4×4 k-mesh) to 28 s (24 atoms, 4 k-points, cell with vacuum) on 4 vCPUs (AMD EPYC), summing to 1.9 min.", "r²SCAN+rVV10 single point with band energies, 3 runs (cell with vacuum): from 66 s (40 atoms, 12 k-points, bands at 20 k-points) to 75 s (64 atoms, 9 k-points, bands at 13 k-points) on 16 vCPUs (AMD EPYC), summing to 3.5 min.", "r²SCAN+rVV10 single point with band energies, 2 runs (8 atoms, bands at 1 k-point): 6 s (32 k-points) and 9 s (54 k-points) on 4 vCPUs (AMD EPYC).", "HSE06 single point with band energies (8 atoms, 54 k-points, bands at 4 k-points): 20 s on 16 vCPUs (AMD EPYC).", "HSE06 single point, 3 runs (4 k-points, cell with vacuum): from 36 s (24 atoms) to 1.7 min (48 atoms) on 16 vCPUs (AMD EPYC), summing to 3.0 min.", "Together these used 6.5 vCPU-hours.", "These runs were for 5 cuts of its faces together."]}}